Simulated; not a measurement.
{"formula": "AgCu2PSe4", "space_group": "I-42m", "property": "point defect", "of": {"defect": "interstitial Se"}, "method": {"name": "r²SCAN supercell at one k-point, searched from several starting structures in PBEsol, corrected for its size, and set against HSE06's band edges", "program": "VASP 6.6.1, with our DFT code for the band edges and the permittivity, and pydefect 0.10.1 for the correction", "known_error": "This sort of defect wasn't checked systematically, but donors' levels deeper than 0.1 eV were 0.4 eV from measured ones on average, and anion vacancies' 0.6 eV; formation energies were 0.5 eV off for Schottky and Frenkel pairs, nearly all in halides, and a like calculation of neutral oxygen vacancies was 0.8 eV off."}, "notes": ["Charges from +2 to −2 were calculated, in a supercell of 48 atoms whose images lie 10.5 Å apart. There, at one mean-value k-point, away from Γ, VASP relaxed 16 defect structures with PBEsol, and then, with r²SCAN, the best at each charge that the defect held. A relaxation stops, often at its first step in the second functional, once it is predicted to gain under 4 meV more in the first or 8 meV in the second, and that gain is counted. One that runs out of steps may have up to 50 meV left. The size correction (after Kumagai and Oba) uses a static permittivity of 12.1 to 12.3 by axis, from our DFT code's perturbation theory with r²SCAN. That functional gives this crystal a direct gap of only 0.53 eV, so the permittivity is a rough one, from a coarse k-mesh that avoids the points of high symmetry.", "Each charge's spin was chosen in PBEsol, at a k-point that splits degenerate levels, so a higher one may be the true one. Only its likeliest places were calculated, so a lower one may have been missed. Only the nearest neighbours are listed, so longer bonds may be left out.", "The remaining notes are on the crystal's structure and ground state.", "r²SCAN puts Cu's and Ag's filled d levels too high, so such a compound's gap is typically 0.6 to 1.1 eV too narrow, and can close."], "caution": "Some of these results are doubtful; see the notes after them.", "values": {"stable_charges": null, "transition_levels": null, "formation_energy_with_fermi_level_at_valence_band_top_eV": null, "formation_energy_with_fermi_level_in_mid_gap_eV": null}, "structure": {"cell": {"a": 5.788, "c": 10.389}, "sites": [["Ag", "2a", 0, 0, 0], ["Cu", "4d", 0, 0.5, 0.25], ["P", "2b", 0, 0, 0.5], ["Se", "8i", 0.2214, 0.2214, 0.3693]], "relaxed_in": "r²SCAN", "starting_structure": "a calculated one from the Alexandria database"}, "ground_state": {"method": "r²SCAN", "program": "our DFT code", "energy_above_hull_meV_per_atom": 0, "magnetic_order": "none"}, "notes_on_the_results": {"notes": ["The band edges are HSE06's, by our DFT code, 1.3 eV apart. Aligned by the mean electrostatic potential, HSE06's valence-band top lies 0.52 eV below r²SCAN's, and its conduction-band bottom 0.21 eV above r²SCAN's, whose gap is 0.53 eV with the supercell's settings. Unless it is said below, a deep level stays put while those edges move, so its depth changes by that edge's shift.", "The defect's levels aren't settled, since at a charge of −2 the whole cell rearranged. Started from the same rearrangement, the perfect supercell gains nothing that matters in PBEsol, so the rearrangement is the defect's own, and reaches too far for this cell.", "The study goes on without counting those runs of the defect, so none of the numbers below is settled. As the Fermi level rises through the gap, the defect's charge goes from +1 to 0. (+1/0) lies 0.48 eV above the valence-band top and 0.77 eV below the conduction-band bottom.", "At a charge of 0, it has 2 Cu at 2.47 to 2.53 Å, 2 Se at 2.53 to 2.62 Å and 1 Ag at 2.57 Å, and one Ag atom has moved 1.1 Å away from it. At a charge of +1, with one unpaired electron and 50% of the atoms' spin on one Se, two Cu and one Ag, it has 2 Cu at 2.45 to 2.47 Å, 2 Se at 2.53 to 2.63 Å and 1 Ag at 2.61 Å, and one Ag atom has moved 1.3 Å away from it.", "Formation energy, not settled: 1.82 eV with the Fermi level in mid-gap (1.34 eV at the valence-band top and 1.82 eV at the conduction-band bottom), under the conditions of growth that favour the defect most, with a chemical potential, counted from the element at 0 K, of 0.00 eV for Se, in equilibrium with elemental Se. Under the conditions that favour it least, it costs 0.12 eV more.", "At a charge of +1 the defect can capture an electron from the conduction-band bottom, which frees 0.77 eV. Its luminescence isn't settled, since its levels aren't, so these numbers are only for information. The atoms then move, by 6.3 amu^½ Å in mass-weighted distance, and give 0.11 eV to phonons, so the emission peaks at 0.66 eV. Of that relaxation, 0.02 eV is the correction for the cell's size, mostly for the ions' polarisation beyond it. The motion and its forces are only those within the cell. By the forces that set off that motion, the phonons' mean energy is 20 meV, and so the Huang–Rhys factor is 5.6. That makes the band 0.11 eV wide at half its height in the cold, and 0.18 eV at 300 K. The two states' parabolas cross 0.99 eV up, which is the classical barrier to capture without light. Any error in HSE06's gap passes into these energies.", "At a charge of −2 at least one starting structure didn't settle, or rearranged the whole cell, and is left out.", "These further numbers aren't settled. Another state at a charge of −2 isn't counted, since the whole cell rearranged. If it is counted, then by r²SCAN's own states, at +2, +1, 0, −1 and −2, the uncounted state at a charge of −2 misses being stable by 0.35 eV."]}, "run_times": {"this_property": ["Our DFT code, r²SCAN single point (8 atoms, 75 k-points): 7 s on 4 vCPUs (AMD EPYC).", "Our DFT code, HSE06 single point with band energies (8 atoms, 5×5×5 k-mesh, bands at 4 k-points): 80 s on 16 vCPUs (AMD EPYC).", "Our DFT code, r²SCAN single point with band energies (8 atoms, 5×5×5 k-mesh, bands at 4 k-points): 10 s on 4 vCPUs (AMD EPYC).", "Our DFT code, r²SCAN DFPT permittivity and Born charges with their ground state (8 atoms, 75 k-points): 11 min on 4 vCPUs (AMD EPYC).", "Our DFT code, r²SCAN DFPT Γ-point phonons with their ground state (8 atoms, 75 k-points): 11 min on 16 vCPUs (AMD EPYC).", "pydefect, finite-size charge corrections, 17 runs: 2 to 3 s each on 4 vCPUs (AMD EPYC), summing to 40 s.", "Its runs, timed or not, include those on the perfect crystal, and any on an element, but not those behind its hull of competing phases."]}}